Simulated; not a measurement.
{"formula": "BaSnSeS", "space_group": "P6_3mc", "property": "Bader charges", "method": {"name": "r²SCAN+rVV10, with Bader's analysis of the density", "program": "our DFT code", "known_error": "In our tests on over 100 crystals, our DFT code's and VASP's mean charges of an element differed by 0.01 e in the median, and by about 0.3 e at most, in perchlorates, where our DFT code's match a calculation with all the electrons."}, "notes": ["A Bader charge is not an oxidation state: in a salt it's usually smaller, and in an alloy it also counts how the atoms share the space.", "Our own script averages the atoms' charges, and gives any maximum of the density on a bond between two like atoms of a non-metal or metalloid to those atoms.", "The values leave out spin–orbit coupling."], "caution": "The crystal's structure or ground state is in some doubt; see the notes after the results.", "structure": {"cell": {"a": 5.077, "c": 11.851}, "sites": [["Ba", "2b", "1/3", "2/3", 0], ["Sn", "2a", 0, 0, 0.2239], ["Se", "2b", "1/3", "2/3", 0.6984], ["S", "2a", 0, 0, 0.4322]], "relaxed_in": "r²SCAN+rVV10", "starting_structure": "a calculated one from the Alexandria database"}, "values": {"mean_charges_e": {"Ba": 1.49, "Sn": 0.81, "Se": -1.06, "S": -1.24}, "mean_basin_volumes_Å3": {"Ba": 28.9, "Sn": 27.5, "Se": 39.7, "S": 35.0}}, "ground_state": {"method": "r²SCAN+rVV10", "program": "our DFT code", "energy_above_hull_meV_per_atom": 147, "magnetic_order": "none"}, "notes_on_the_results": {"notes": ["The remaining notes are on the crystal's structure and ground state.", "At its size, the gap in r²SCAN+rVV10 is typically 20 to 40% too narrow, by our tests, and can be under half the real one."]}, "run_times": {"this_property": ["Our DFT code, r²SCAN+rVV10 single point with Bader charges (8 atoms, 256 k-points): 20 s on 4 vCPUs (Intel Xeon)."]}}